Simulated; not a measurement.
{"material": "amorphous W₆₄N₃₆", "family": "amorphous metals", "design": {"base": "W", "second": "N", "second_percent": 36, "third": null, "third_percent": 0, "fourth": null, "fourth_percent": 0}, "nominal_atomic_percent": {"N": 36.0, "W": 64.0}, "method": "One cell of this glass, which learned potentials quenched from the melt and DFT then relaxed. One cell's values scatter about the glass's. Where there is nitrogen, springs keep its atoms from pairing while a cell is hot, so a real melt might lose that nitrogen as gas. So fast a quench leaves more disorder than a real glass has, and the composition may really crystallise or unmix. VASP then calculated the cells in r²SCAN at one k-point, without spin. A cell counts as relaxed if no force is over 0.15 eV/Å. A learned potential proposes how the ions follow a strain, and directions in which it slides are pinned. That can leave one cell's modulus a fifth too high. The moduli are Voigt's averages, an upper bound. Neighbours are counted within the mean of their solid-angle shells (but within 0.4 Å of the sum of their covalent radii for a pair with N), and their means are over the atoms. The mean bond length averages each kind of bond's median. The formation energy is from the elements' crystals and molecules, whose runs had their own cutoff and k-meshes, with no correction.", "check_against_measurements": {"summary": "Against measurements on amorphous metals, this method's mean error, and its root-mean-square error in a change, were: density 3% high and 9% (31 cases); Young's modulus 9% low and 17% (58 cases, and 2 with no value). Over amorphous materials of all sorts, they were 1% high and 2% for 50 bond lengths, and 1% high and 13% for 53 coordination numbers. No formation energy or thermal conductivity was compared. Magnetisations were compared almost only for alloys rich in Fe, Co and Ni. The spins start parallel, so a dilute alloy can keep a moment here and really be no ferromagnet, as Co₄₅Y₅₅ did, with 0.12 T.", "properties": {"density": {"bar": "missed, with an error in a change of 9%, against a bar of 5.5% and 80% for predicting no change", "least_change_taken_as_resolved": "10%"}, "Young's modulus": {"bar": "missed, with an error in a change of 17% (20% among films), against a bar of 11% and 81% for predicting no change", "least_change_taken_as_resolved": "22%"}}}, "caution": "Some of these results are doubtful; see the notes after them.", "atoms_in_the_cell": {"N": 36, "W": 64}, "density_g_per_cm3": 15.648, "mean_coordination": 9.12, "mean_bond_length_angstrom": 2.609, "formation_energy_ev_per_atom": 0.031, "failures": ["It gave no elastic constants. The learned potential, which proposes the ions' moves, kept sliding into other minima."], "structure_from_the_learned_potential": {"cubic_cell_side_angstrom": 10.922, "positions_angstrom": {"N": [[0.678, 10.158, 6.638], [1.322, 2.277, 3.923], [1.013, 9.723, 3.659], [2.014, 10.639, 10.007], [7.792, 5.13, 6.054], [6.234, 2.191, 10.154], [6.711, 6.301, 9.518], [2.032, 6.273, 3.594], [9.092, 10.427, 7.064], [9.978, 0.483, 4.654], [9.437, 2.911, 5.85], [2.863, 3.418, 0.113], [4.176, 8.035, 4.318], [9.532, 1.725, 2.069], [2.706, 10.085, 5.488], [4.36, 5.735, 5.828], [7.635, 7.917, 5.531], [1.274, 1.727, 6.531], [2.815, 0.956, 1.513], [9.995, 7.599, 4.517], [2.02, 5.492, 8.227], [4.42, 8.548, 7.165], [1.067, 2.603, 8.975], [4.029, 6.996, 9.525], [6.236, 6.51, 3.874], [6.66, 1.507, 7.216], [9.953, 8.966, 0.625], [2.026, 4.327, 5.543], [6.043, 3.522, 4.733], [3.762, 3.697, 8.642], [1.987, 7.386, 6.082], [9.45, 3.905, 9.04], [1.232, 5.873, 10.891], [6.257, 3.98, 8.262], [10.111, 5.229, 1.559], [10.431, 6.928, 7.676]], "W": [[4.083, 4.202, 1.527], [3.355, 1.667, 3.346], [5.632, 8.238, 2.731], [4.323, 10.124, 4.29], [10.406, 9.035, 7.672], [4.18, 6.059, 3.657], [9.236, 6.453, 6.075], [1.111, 0.465, 4.816], [3.847, 10.891, 9.139], [10.36, 2.438, 10.319], [9.92, 0.086, 0.931], [2.327, 9.18, 7.289], [5.763, 9.633, 0.282], [0.797, 8.988, 1.834], [2.182, 8.226, 4.219], [4.895, 2.33, 7.923], [5.431, 10.254, 6.953], [1.948, 1.672, 10.636], [4.731, 1.545, 0.511], [8.683, 6.898, 8.902], [4.134, 3.712, 5.194], [9.269, 0.357, 8.977], [0.409, 9.407, 10.026], [3.422, 9.927, 1.671], [6.536, 0.261, 9.185], [5.941, 0.247, 2.485], [9.151, 3.624, 2.382], [0.008, 3.95, 5.0], [8.741, 4.633, 10.87], [6.601, 5.381, 2.252], [10.406, 2.746, 7.636], [8.037, 9.396, 1.973], [8.451, 1.202, 6.329], [10.204, 6.976, 0.469], [5.632, 7.515, 5.747], [2.157, 6.7, 1.602], [8.335, 0.958, 3.539], [2.975, 8.668, 10.209], [7.044, 9.771, 4.667], [0.907, 4.133, 1.013], [3.587, 6.744, 7.484], [3.157, 5.067, 9.855], [1.09, 0.596, 8.267], [6.138, 4.328, 10.395], [8.328, 9.183, 10.185], [4.561, 6.824, 0.634], [5.712, 8.124, 8.953], [7.683, 1.553, 0.68], [3.307, 1.031, 6.289], [7.804, 2.741, 8.854], [2.108, 4.181, 3.372], [10.768, 6.039, 3.352], [0.796, 6.93, 9.232], [5.853, 1.488, 5.163], [6.73, 5.75, 7.512], [7.751, 8.95, 7.272], [2.217, 3.41, 7.348], [0.775, 1.717, 2.054], [8.173, 7.259, 3.567], [9.924, 9.524, 3.876], [0.912, 5.765, 6.561], [7.235, 7.025, 0.431], [7.984, 3.696, 4.702], [6.145, 2.887, 2.693]]}}, "structure_relaxed_by_dft": {"cubic_cell_side_angstrom": 10.92, "positions_angstrom": {"N": [[0.641, 10.104, 6.572], [1.553, 2.079, 3.785], [1.208, 9.938, 3.268], [1.898, 10.721, 10.011], [7.617, 5.362, 6.166], [6.238, 2.181, 10.17], [6.71, 6.247, 9.507], [2.099, 6.291, 3.592], [8.888, 10.168, 6.73], [10.065, 0.509, 4.635], [9.496, 2.941, 5.83], [2.652, 3.428, 0.121], [4.223, 7.98, 4.236], [9.393, 2.053, 2.051], [2.743, 9.951, 5.498], [4.626, 5.668, 6.006], [7.661, 7.872, 5.443], [1.293, 1.667, 6.498], [2.953, 0.941, 1.508], [10.022, 7.676, 4.501], [2.114, 5.395, 8.226], [4.383, 8.463, 7.177], [1.118, 2.463, 8.977], [3.894, 7.028, 9.682], [6.276, 6.419, 3.766], [6.798, 1.459, 7.265], [9.858, 9.272, 0.521], [2.02, 4.366, 5.646], [6.048, 3.457, 4.99], [3.724, 3.474, 8.693], [2.185, 7.365, 5.989], [9.312, 3.964, 8.838], [1.554, 5.84, 10.801], [6.203, 3.893, 8.213], [10.172, 5.306, 1.41], [10.361, 6.709, 7.701]], "W": [[4.024, 4.108, 1.553], [3.569, 1.659, 3.412], [5.744, 8.212, 2.753], [4.419, 10.064, 4.372], [10.363, 8.873, 7.48], [4.241, 6.003, 3.506], [9.289, 6.432, 5.956], [1.173, 0.33, 4.79], [3.793, 10.831, 9.168], [10.266, 2.462, 10.158], [9.659, 0.434, 0.695], [2.264, 9.068, 7.342], [5.748, 9.617, 0.39], [0.798, 8.912, 1.646], [2.22, 8.33, 4.1], [4.897, 2.206, 7.959], [5.435, 10.13, 7.03], [1.781, 1.614, 10.881], [4.824, 1.507, 0.616], [8.752, 6.685, 8.953], [4.134, 3.679, 5.308], [9.158, 0.249, 8.544], [0.298, 9.368, 9.89], [3.451, 9.967, 1.859], [6.548, 0.185, 9.242], [6.044, 0.239, 2.543], [9.049, 4.006, 2.662], [10.826, 4.245, 5.108], [8.908, 4.651, 10.813], [6.728, 5.243, 2.089], [10.416, 2.631, 7.612], [8.203, 9.419, 1.939], [8.575, 1.176, 6.072], [9.747, 7.212, 0.76], [5.659, 7.5, 5.615], [2.187, 6.706, 1.583], [8.368, 0.978, 3.404], [2.86, 8.727, 10.364], [7.203, 9.76, 4.743], [0.952, 4.158, 1.084], [3.704, 6.632, 7.548], [3.324, 4.978, 9.895], [1.04, 0.488, 8.214], [6.009, 4.373, 10.379], [8.302, 9.11, 10.002], [4.579, 6.808, 0.704], [5.507, 8.238, 9.114], [7.665, 2.294, 0.812], [3.33, 0.938, 6.326], [7.742, 2.725, 8.804], [2.079, 4.179, 3.479], [10.844, 6.242, 3.172], [0.717, 6.887, 9.362], [5.988, 1.401, 5.301], [6.341, 5.754, 7.636], [7.615, 8.684, 7.362], [2.215, 3.293, 7.345], [0.443, 1.996, 2.163], [8.214, 7.219, 3.464], [10.05, 9.534, 3.834], [1.052, 5.983, 6.675], [7.175, 7.059, 0.374], [7.969, 3.877, 5.006], [6.046, 2.961, 3.007]]}}, "notes_on_the_results": {"known_limit": "This method's moduli of metallic glasses are probably too high for r²SCAN, because DFT's stresses are taken along the ions' moves that a learned potential proposes. "}, "run_times": ["melt and quench on the learned potential PET-MAD-S 1.6 (with VASP's single points, to correct its pressure), 6 runs (100 atoms): 7,712 to 7,878 s each on 4 vCPUs (AMD EPYC).", "r²SCAN relaxation in VASP, 6 runs (100 atoms): 1,933 to 5,570 s each on 16 vCPUs (AMD EPYC, Intel Xeon).", "r²SCAN elastic constants in VASP, 5 runs (100 atoms): 3,806 to 5,354 s each on 16 vCPUs (AMD EPYC, Intel Xeon).", "r²SCAN elastic constants in VASP, with no result: 415 s on 16 vCPUs (AMD EPYC)."]}